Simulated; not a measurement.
{"formula": "Ba2Cu2SbAs", "space_group": "P-6m2", "property": "band gap", "method": {"name": "HSE06, without phonons or spin–orbit coupling, but for the values that name the coupling", "program": "dft", "known_error": "In our tests HSE06 closed several narrow gaps, of up to 0.3 eV, and an optical one of 0.75 eV. A zero can also be false where the real crystal has a lower symmetry."}, "values": {"band_gap_eV": 0.0, "band_gap_with_spin_orbit_eV": 0.0}, "structure": {"cell": {"a": 4.45, "c": 9.359}, "sites": [["Ba", "2g", 0, 0, 0.2398], ["Cu", "1c", "1/3", "2/3", 0], ["Cu", "1f", "2/3", "1/3", 0.5], ["Sb", "1d", "1/3", "2/3", 0.5], ["As", "1e", "2/3", "1/3", 0]], "relaxed_in": "r²SCAN+rVV10", "starting_structure": "a calculated one from the Open Quantum Materials Database"}, "ground_state": {"method": "r²SCAN+rVV10", "program": "dft", "energy_above_hull_meV_per_atom": 17, "band_gap_eV": 0.0, "band_gap_with_spin_orbit_eV": 0.0, "magnetic_order": "none"}, "notes_on_the_results": {"notes": ["The bands touch, cross or nearly do, so any gap is under 0.05 eV.", "The band edges aren't followed once the gap has closed, so how far the bands overlap or have crossed is unknown.", "When HSE06 is made self-consistent with spin–orbit coupling, any gap is still under 0.05 eV."]}, "run_times": {"this_property": ["HSE06 single point with band energies (6 atoms, 108 k-points, bands at 2 k-points): 23 s on 16 vCPUs (AMD EPYC).", "HSE06+SOC single point (6 atoms, 108 k-points): 1.9 min on 16 vCPUs (AMD EPYC).", "Together these used 36 vCPU-minutes."]}}